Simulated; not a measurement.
{"material": "amorphous SiO₂/largely crystalline HfO₂ with an oxide layer of 75% Al and 25% Sn", "family": "dipole layers between amorphous silica and largely crystalline hafnia", "design": {"dopant": "Sn", "codopant": "Al", "share": 75}, "added_cations_1e14_per_cm2": {"Al": 5.44, "Sn": 1.81}, "method": "Learned potentials made this structure. NEP89 quenched the two films, and PET-MAD relaxed them, and then, with every mass set to 25 u, melted the middle of the stack at 5000 K, held it at 3200 K for 4.5 ps, cooled it to 1400 K in 9 ps and then to 100 K, and relaxed it. r²SCAN at 500 eV (PAW, Γ point, dipole correction) then relaxed it for up to 12 steps, towards 0.12 eV/Å. Atoms tagged 0 stayed where the potentials put them, and those tagged 2 moved as one body. The undoped stacks' and crystalline oxides' values were calculated beforehand in the DFT code, with the same PAW files. A threshold shift is the vacuum step of a blank, which is the same stack with a layer of HfO₂, less this stack's.", "check_against_measurements": "This method missed its check: for six elements, differences between mean shifts were 0.32 V off, where 0.25 was allowed and predicting no change gives 0.44. That supports a large change's direction, and not its size. The other quantities are unchecked. Measured with Al alone, in other stacks: +40 mV for each 10¹⁴/cm² (Suarez-Segovia et al., IEEE Electron Device Letters), and +0.12 V for 0.56 nm of its oxide (Zheng et al., IEEE Transactions on Electron Devices, 2022). No measured shift was compared for Sn.", "limits": "There is no silicon channel, gate metal or fixed charge, and the layer was put at the interface by hand. The potentials have no explicit long-range electrostatics. PET-MAD's energies favour large dipoles more than r²SCAN's do, so it probably exaggerates differences between layers. The slab's free faces can set its gap. The melt's height is fixed by an assumed volume for each oxide, which the added thickness mostly repeats.", "note": "This is one small glass. Its step scatters from glass to glass by 0.6 to 1.2 V, depending on the layer, so only the mean of many is a prediction. A state's shares are as the DFT code divides it among the atoms, and another division would give other shares.", "zero_of_the_shifts": "The blank only adds HfO₂ to HfO₂, which should shift nothing, yet its vacuum step lies 0.26 ± 0.05 V from that of the stack with no layer, for an unknown cause. So the zero of these shifts is unsure by about that much, and those from the blank were mostly more negative than the measured ones. This layer's mean shift is negative from the blank and positive from the stack with no layer, so the calculation doesn't show which way it moves a threshold.", "threshold_shift_of_all_cells_V": {"mean": -0.05, "standard_error": 0.076, "cells": 117, "mean_from_the_stack_with_no_layer": 0.253}, "r2SCAN": {"vacuum_step_hafnia_less_silica_eV": -0.997, "slab_gap_eV": 3.177, "highest_filled_state_shares": {"O": 0.95, "Si": 0.0, "Hf": 0.05, "Al": 0.0, "Sn": 0.0}, "lowest_empty_state_shares": {"O": 0.59, "Si": 0.04, "Hf": 0.04, "Al": 0.02, "Sn": 0.31}, "threshold_shift_V": -0.843, "largest_force_left_eV_per_angstrom": 0.107, "dopants": {"Al": {"effective_coordination_number": 4.0, "oxygen_bond_angstrom": 1.786, "share_of_its_oxygens_on_Si": 0.57, "share_of_its_oxygens_on_Hf": 0.33}, "Sn": {"effective_coordination_number": 5.04, "oxygen_bond_angstrom": 2.051, "share_of_its_oxygens_on_Si": 0.56, "share_of_its_oxygens_on_Hf": 0.44}}, "Si_O_Si_bridges": 39, "oxygens_on_one_Si": 18, "O_O_bonds": 0}, "structure_from_the_learned_potentials": {"cell_angstrom": [10.5, 10.5, 29.0], "elements": "O Si O Si O O Si Si O Si O Si O O O O Si O O O O Si Si O O O Si O O O O O Si O O O O Si O O O O Si O O Si Si Si O O O Si O O Si O O O O O O Si Si O O O O O Si Si Si Si O Hf O O Hf O O O Hf Hf O O O Hf O Hf O Hf O O Hf O O O O Hf O O O O O Hf Hf O O Hf Hf O O Hf Hf O Hf O O Hf O O O O O O O O Hf O Hf O Hf O O O O O O Hf O O O Hf Hf Hf O Al O O O Al Al O O Sn O Al O O O Sn O O Al Al O", "tags": "001110000111110001010111100110010101011101101011111100110110000000000011112222222112121111212222121111112121222222222121111222211122121211112111111111111111111111111", "positions_angstrom": [[10.264, 2.8, 5.44], [2.263, 7.018, 6.985], [7.622, 6.034, 12.352], [4.644, 8.604, 11.852], [3.792, 7.385, 11.167], [3.798, 2.827, 8.23], [10.419, 5.594, 7.48], [8.931, 3.667, 5.949], [3.517, 6.931, 5.982], [1.856, 6.888, 16.229], [4.995, 1.559, 10.11], [3.512, 2.113, 9.699], [9.91, 6.015, 13.045], [5.763, 7.923, 12.809], [2.628, 7.058, 8.565], [5.298, 7.05, 7.805], [6.586, 6.3, 8.398], [3.939, 3.464, 16.972], [7.691, 7.498, 8.463], [9.283, 7.149, 10.616], [1.378, 5.684, 6.801], [4.56, 2.703, 15.723], [6.85, 5.078, 11.242], [9.185, 2.142, 9.799], [0.147, 0.234, 10.878], [4.754, 1.205, 6.288], [3.985, 2.627, 6.625], [5.241, 9.412, 10.6], [4.714, 3.83, 14.55], [5.816, 10.239, 8.259], [1.142, 0.468, 6.07], [0.528, 0.048, 17.815], [9.658, 3.0, 8.51], [5.557, 4.461, 12.006], [2.437, 2.69, 6.077], [0.182, 3.681, 11.183], [10.167, 6.987, 8.257], [8.976, 7.033, 12.162], [2.823, 3.323, 10.556], [7.333, 0.431, 10.439], [7.506, 3.908, 5.163], [1.731, 8.644, 10.529], [5.873, 0.187, 9.843], [3.308, 9.922, 7.38], [3.536, 1.473, 15.205], [5.055, 7.336, 6.218], [1.386, 10.176, 10.027], [9.107, 7.825, 9.129], [6.352, 5.779, 9.912], [8.864, 1.95, 12.384], [9.147, 9.387, 9.158], [1.73, 4.301, 11.258], [1.452, 8.335, 6.476], [1.031, 9.946, 8.477], [2.478, 7.228, 10.192], [2.58, 0.801, 9.952], [5.306, 8.948, 5.994], [1.756, 5.818, 10.633], [8.675, 8.41, 12.896], [5.923, 6.235, 5.353], [10.247, 4.506, 8.662], [1.723, 9.815, 7.055], [6.281, 4.722, 5.924], [6.855, 5.044, 7.413], [4.933, 3.802, 5.996], [8.547, 2.899, 7.332], [9.44, 5.187, 6.259], [0.447, 2.175, 7.925], [0.943, 2.064, 6.356], [4.836, 10.209, 6.953], [5.729, 3.575, 13.337], [9.243, 2.988, 11.247], [3.398, 7.369, 16.216], [8.163, 7.126, 16.878], [0.603, 6.414, 23.774], [0.598, 8.855, 23.836], [9.353, 2.468, 23.413], [2.349, 6.463, 21.815], [4.099, 6.412, 23.772], [2.35, 1.215, 21.831], [2.349, 7.709, 23.404], [3.759, 3.292, 18.913], [2.569, 1.683, 18.631], [9.349, 9.188, 22.022], [5.952, 10.113, 17.86], [5.852, 2.467, 23.413], [4.175, 10.295, 20.181], [5.942, 0.612, 19.609], [5.408, 9.28, 15.389], [2.396, 6.382, 19.528], [5.847, 6.467, 21.814], [1.516, 5.9, 15.055], [0.602, 5.05, 22.297], [2.35, 3.933, 22.016], [7.601, 8.856, 23.837], [0.6, 3.612, 23.832], [8.332, 1.023, 17.882], [9.35, 7.711, 23.406], [7.532, 5.322, 20.105], [4.222, 5.164, 20.042], [9.887, 4.034, 14.494], [3.863, 9.744, 12.776], [0.542, 2.915, 16.808], [9.009, 6.698, 19.802], [4.1, 10.302, 22.313], [0.548, 0.007, 20.27], [9.353, 6.463, 21.818], [0.258, 4.305, 18.304], [7.601, 10.303, 22.316], [5.852, 3.938, 22.018], [7.602, 1.17, 23.79], [2.351, 2.465, 23.414], [0.6, 10.302, 22.314], [9.354, 3.933, 22.014], [7.604, 5.05, 22.295], [0.604, 1.168, 23.79], [4.098, 8.854, 23.834], [9.479, 1.056, 19.543], [4.102, 1.168, 23.789], [7.302, 3.736, 13.811], [9.151, 5.606, 17.874], [7.374, 7.872, 20.04], [5.892, 1.793, 15.878], [5.851, 9.192, 22.026], [7.604, 3.612, 23.828], [5.851, 1.219, 21.831], [5.85, 7.71, 23.404], [9.335, 8.145, 18.286], [7.31, 0.373, 16.414], [7.875, 6.434, 14.99], [4.1, 5.049, 22.297], [2.349, 9.188, 22.022], [7.752, 0.186, 20.256], [9.351, 1.214, 21.832], [2.056, 4.279, 19.206], [7.598, 6.415, 23.768], [3.083, 9.972, 17.391], [2.338, 10.268, 19.372], [0.392, 5.797, 20.046], [5.509, 2.433, 19.224], [4.1, 3.611, 23.83], [4.557, 8.581, 17.219], [1.791, 1.121, 16.613], [5.934, 6.63, 19.697], [8.508, 1.671, 15.188], [8.472, 5.096, 13.979], [8.02, 8.962, 15.914], [1.586, 8.321, 19.107], [5.776, 1.96, 13.073], [10.094, 2.436, 15.312], [0.742, 5.064, 13.842], [0.751, 1.169, 15.01], [1.627, 6.042, 17.63], [7.112, 8.486, 14.132], [9.928, 2.934, 19.416], [9.032, 0.228, 10.213], [1.939, 4.376, 12.836], [4.164, 7.565, 19.036], [6.96, 0.046, 13.931], [4.863, 0.286, 14.1], [6.337, 7.067, 17.591], [0.805, 8.121, 16.268], [7.647, 1.725, 13.62], [0.401, 8.764, 17.814], [8.029, 4.018, 10.946]]}, "structure_after_r2SCAN": {"cell_angstrom": [10.5, 10.5, 29.0], "elements": "O Si O Si O O Si Si O Si O Si O O O O Si O O O O Si Si O O O Si O O O O O Si O O O O Si O O O O Si O O Si Si Si O O O Si O O Si O O O O O O Si Si O O O O O Si Si Si Si O Hf O O Hf O O O Hf Hf O O O Hf O Hf O Hf O O Hf O O O O Hf O O O O O Hf Hf O O Hf Hf O O Hf Hf O Hf O O Hf O O O O O O O O Hf O Hf O Hf O O O O O O Hf O O O Hf Hf Hf O Al O O O Al Al O O Sn O Al O O O Sn O O Al Al O", "tags": "001110000111110001010111100110010101011101101011111100110110000000000011112222222112121111212222121111112121222222222121111222211122121211112111111111111111111111111", "positions_angstrom": [[10.264, 2.8, 5.44], [2.263, 7.018, 6.985], [7.647, 6.167, 12.336], [4.677, 8.647, 11.869], [3.836, 7.424, 11.17], [3.798, 2.827, 8.23], [10.419, 5.594, 7.48], [8.931, 3.667, 5.949], [3.517, 6.931, 5.982], [1.764, 7.118, 16.292], [4.972, 1.553, 10.129], [3.503, 2.143, 9.716], [9.926, 6.179, 13.063], [5.767, 8.036, 12.906], [2.628, 7.058, 8.565], [5.298, 7.05, 7.805], [6.586, 6.3, 8.398], [3.576, 3.286, 16.942], [7.691, 7.498, 8.463], [9.318, 7.302, 10.613], [1.378, 5.684, 6.801], [4.54, 2.773, 15.745], [6.87, 5.164, 11.278], [9.203, 2.191, 9.83], [0.115, 0.206, 10.856], [4.754, 1.205, 6.288], [3.985, 2.627, 6.625], [5.326, 9.413, 10.617], [4.736, 3.998, 14.675], [5.816, 10.239, 8.259], [1.142, 0.468, 6.07], [0.629, 0.283, 17.822], [9.658, 3.0, 8.51], [5.584, 4.599, 12.094], [2.437, 2.69, 6.077], [0.202, 3.744, 11.198], [10.167, 6.987, 8.257], [8.991, 7.178, 12.156], [2.841, 3.357, 10.601], [7.348, 0.493, 10.402], [7.506, 3.908, 5.163], [1.777, 8.675, 10.53], [5.883, 0.208, 9.837], [3.308, 9.922, 7.38], [3.634, 1.533, 15.103], [5.055, 7.336, 6.218], [1.387, 10.192, 10.025], [9.112, 7.879, 9.089], [6.35, 5.791, 9.915], [8.876, 2.081, 12.442], [9.116, 9.447, 9.04], [1.748, 4.352, 11.306], [1.452, 8.335, 6.476], [1.031, 9.946, 8.477], [2.518, 7.255, 10.196], [2.544, 0.848, 9.951], [5.306, 8.948, 5.994], [1.794, 5.858, 10.656], [8.662, 8.553, 12.886], [5.923, 6.235, 5.353], [10.247, 4.506, 8.662], [1.723, 9.815, 7.055], [6.281, 4.722, 5.924], [6.855, 5.044, 7.413], [4.933, 3.802, 5.996], [8.547, 2.899, 7.332], [9.44, 5.187, 6.259], [0.447, 2.175, 7.925], [0.943, 2.064, 6.356], [4.836, 10.209, 6.953], [5.76, 3.754, 13.455], [9.255, 3.067, 11.27], [3.248, 7.759, 16.294], [8.134, 7.379, 16.95], [0.464, 6.748, 23.886], [0.459, 9.19, 23.947], [9.214, 2.802, 23.525], [2.21, 6.797, 21.927], [3.96, 6.747, 23.884], [2.211, 1.55, 21.943], [2.21, 8.043, 23.516], [3.577, 3.549, 18.96], [2.386, 1.977, 18.88], [9.211, 9.522, 22.134], [5.938, 10.383, 17.976], [5.713, 2.802, 23.525], [4.038, 10.579, 20.303], [5.765, 0.912, 19.712], [5.403, 9.469, 15.438], [2.292, 6.663, 19.614], [5.708, 6.801, 21.926], [1.538, 6.141, 15.071], [0.463, 5.385, 22.409], [2.211, 4.268, 22.128], [7.462, 9.19, 23.949], [0.462, 3.947, 23.944], [8.4, 1.223, 17.949], [9.211, 8.046, 23.518], [7.425, 5.655, 20.201], [4.102, 5.471, 20.114], [9.892, 4.261, 14.595], [3.873, 9.825, 12.722], [0.43, 3.201, 16.98], [8.891, 7.036, 19.917], [3.961, 10.637, 22.425], [0.39, 0.285, 20.349], [9.214, 6.798, 21.93], [0.13, 4.582, 18.442], [7.463, 10.638, 22.428], [5.713, 4.273, 22.13], [7.463, 1.505, 23.902], [2.212, 2.8, 23.525], [0.461, 10.637, 22.426], [9.215, 4.268, 22.126], [7.465, 5.384, 22.407], [0.465, 1.503, 23.902], [3.96, 9.188, 23.946], [9.336, 1.388, 19.712], [3.963, 1.502, 23.901], [7.33, 3.937, 13.904], [9.07, 5.9, 17.986], [7.254, 8.198, 20.174], [5.928, 2.061, 16.094], [5.713, 9.526, 22.138], [7.465, 3.947, 23.94], [5.712, 1.554, 21.943], [5.711, 8.044, 23.516], [9.219, 8.464, 18.379], [7.309, 0.597, 16.538], [7.868, 6.665, 15.026], [3.961, 5.384, 22.408], [2.21, 9.523, 22.134], [7.585, 0.555, 20.358], [9.212, 1.549, 21.944], [1.922, 4.551, 19.364], [7.46, 6.75, 23.88], [3.15, 10.35, 17.522], [2.202, 10.522, 19.474], [0.28, 6.132, 20.143], [5.334, 2.733, 19.284], [3.961, 3.945, 23.941], [4.507, 8.88, 17.289], [1.891, 1.486, 16.742], [5.826, 6.948, 19.8], [8.526, 1.842, 15.25], [8.49, 5.298, 14.042], [8.016, 9.199, 15.957], [1.486, 8.579, 19.141], [5.814, 2.139, 13.186], [10.08, 2.68, 15.459], [0.762, 5.241, 13.893], [0.854, 1.544, 15.14], [1.633, 6.242, 17.691], [7.157, 8.642, 14.182], [9.746, 3.269, 19.56], [9.03, 0.258, 10.144], [1.925, 4.475, 12.887], [4.078, 7.879, 19.09], [6.97, 0.183, 13.905], [4.888, 0.357, 14.03], [6.319, 7.341, 17.695], [0.576, 8.227, 16.361], [7.677, 1.866, 13.685], [0.296, 9.042, 17.857], [8.044, 4.101, 10.964]]}, "run_times": ["melt and quench of 2 cells with the learned potential PET-MAD, 64 runs (165 atoms): 2,051 to 6,573 s each on 4 vCPUs (AMD EPYC, Intel Xeon).", "r²SCAN relaxation, 127 runs (165 atoms): 98 to 1,062 s each on 16 vCPUs (AMD EPYC, Intel Xeon).", "HSE06 single point, 3 runs (165 atoms): 389 to 684 s each on 16 vCPUs (AMD EPYC)."]}